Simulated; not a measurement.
{"formula": "Rb2KMoF6", "space_group": "Fm-3m", "property": "infrared spectrum", "method": {"name": "r²SCAN+U (U = 2.7 eV on Mo), from the harmonic vibrations at Γ and the Born charges, with those charges from Berry phases, and with the electronic permittivity in HSE06", "program": "dft", "known_error": "In our tests of r²SCAN on 200 measured infrared and Raman lines of 41 crystals, half of the frequencies were within 1.6% and nine in ten within 7%, soft ones worst, but no intensity was compared with a measurement; none of those tests was on a magnet."}, "notes": ["In our tests HSE06's electronic permittivity was 5% below the measured one in MnO, and 7 to 25% below PBEsol+U's in four oxides.", "By symmetry, the optical modes are A1g + Eg + 2T2g, seen in Raman spectra alone; 4T1u, seen in infrared spectra alone; and T1g + T2u, seen in neither.", "Only a few kinds of bond are examined in naming a mode's motion, so it may also stretch others.", "The lines are at their harmonic, transverse frequencies, and a negative one is imaginary. Stability away from Γ wasn't calculated. Intensities are areas, averaged over directions and for a mole of the formula as it's written. A relative one has the largest as 100, and is null where symmetry forbids the line. Only the main shares of the kinetic energy are given.", "The remaining notes are on the crystal's structure and ground state.", "A real form can lie above another if it is made at high pressure or temperature. DFT can also misrank two forms, as r²SCAN puts rutile above anatase, and hcp Co above bcc.", "The gap in r²SCAN+U may be too narrow, but a U on Mo or W can also open a gap in a crystal that is really a metal.", "r²SCAN+U can choose the wrong magnetic order, or give one to a crystal that really has none."], "caution": "Some of these results are doubtful; see the notes after them.", "structure": {"cell": {"a": 9.083}, "sites": [["Rb", "8c", 0.25, 0.25, 0.25], ["K", "4a", 0, 0, 0], ["Mo", "4b", 0.5, 0.5, 0.5], ["F", "24e", 0.2735, 0, 0]], "relaxed_in": "r²SCAN+U (U = 2.7 eV on Mo)", "starting_structure": "a calculated one from the Materials Project"}, "values": {"infrared_active_lines": 4, "strongest_line_cm-1": null, "as_calculated_for_the_unstable_structure": {"strongest_line_cm-1": 481, "its_intensity_km_per_mol": 1367, "total_intensity_km_per_mol": 1837, "highest_polar_longitudinal_frequency_cm-1": 544, "lines": [{"frequency_cm-1": -77, "symmetry": "T1g", "relative_intensity": null, "raman_active": false, "kinetic_energy": "F 100%", "motion": "turns MoF₆ groups"}, {"frequency_cm-1": 41, "symmetry": "T2g", "relative_intensity": null, "raman_active": true, "kinetic_energy": "Rb 95%"}, {"frequency_cm-1": 44, "symmetry": "T1u", "relative_intensity": 18, "raman_active": false, "kinetic_energy": "Rb 58%, F 27%"}, {"frequency_cm-1": 140, "symmetry": "T2u", "relative_intensity": null, "raman_active": false, "kinetic_energy": "F 100%", "motion": "bends MoF₆ groups"}, {"frequency_cm-1": 162, "symmetry": "T2g", "relative_intensity": null, "raman_active": true, "kinetic_energy": "F 95%", "motion": "bends MoF₆ groups"}, {"frequency_cm-1": 168, "symmetry": "T1u", "relative_intensity": 16, "raman_active": false, "kinetic_energy": "K 53%, F 44%"}, {"frequency_cm-1": 238, "symmetry": "T1u", "relative_intensity": 0, "raman_active": false, "kinetic_energy": "Mo 37%, K 34%, F 29%", "motion": "bends MoF₆ groups"}, {"frequency_cm-1": 466, "symmetry": "Eg", "relative_intensity": null, "raman_active": true, "kinetic_energy": "F 100%", "motion": "stretches Mo–F antisymmetrically"}, {"frequency_cm-1": 481, "symmetry": "T1u", "relative_intensity": 100, "raman_active": false, "kinetic_energy": "F 73%, Mo 26%", "motion": "stretches Mo–F antisymmetrically"}, {"frequency_cm-1": 545, "symmetry": "A1g", "relative_intensity": null, "raman_active": true, "kinetic_energy": "F 100%", "motion": "stretches Mo–F symmetrically"}]}}, "ground_state": {"method": "r²SCAN+U", "program": "dft", "energy_above_hull_meV_per_atom": 12, "magnetic_order": "ferromagnetic", "kind_of_order_is_decided_in_this_method": false}, "notes_on_the_results": {"notes": ["No line or strength counts as a value, since the structure is unstable.", "The Born charges, as means over directions and each element's atoms, are 1.22 for Rb, 1.26 for K, 2.93 for Mo and −1.11 for F. A line's dipole needn't follow from the mean Born charges, since their principal values run from −1.80 to −0.76 for F. A flat surface's strongest phonon polariton, at which the permittivity is −1, lies at 523 cm⁻¹.", "An imaginary frequency means that in r²SCAN+U the crystal would distort along that vibration. Moving the atoms along the vibration at 77i cm⁻¹ would lower the space group to I4/m, R-3 or C2/m, or further, depending on how its components are combined.", "The remaining notes are on the crystal's structure and ground state.", "The crystal lies 12 meV per atom above another structure of this formula, one from our own calculations in space group I4/m.", "The magnetic order is undecided, since the lowest states are too close to rank with confidence.", "The gap depends on the order: in r²SCAN+U and on the same k-points, another state, with opposed spins and no net moment, has a gap that is 0.08 eV wider."]}, "run_times": {"this_property": ["r²SCAN+U finite-difference Γ-point phonons with their ground state (10 atoms, 4×4×4 k-mesh, spin-polarised): 21 s on 16 vCPUs (AMD EPYC).", "r²SCAN+U single point with Berry-phase polarisation, 7 runs (10 atoms, 4×4×4 k-mesh, spin-polarised): 8 to 18 s each on 4 vCPUs, summing to 77 s.", "HSE06 single point (10 atoms, 16 k-points, spin-polarised): 10 s on 16 vCPUs (AMD EPYC).", "HSE06 DFPT permittivity and Born charges with their ground state (10 atoms, 16 k-points, further k-points of its own for the field's response, spin-polarised): 52 s on 16 vCPUs (AMD EPYC).", "Together these used 27 vCPU-minutes."]}}